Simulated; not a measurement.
{"formula": "SnGe7Te8", "space_group": "R3m", "property": "point defect", "of": {"defect": "Te vacancy", "site": ["Te", "3a", 0, 0, 0.7614]}, "method": {"name": "DD-RSH-CAM supercell at one k-point, with the atoms held where r²SCAN+rVV10 left them after a search in PBEsol, and corrected for its size", "program": "VASP 6.6.1, with our DFT code for the band gap and the permittivities, and pydefect 0.10.1 for the correction", "known_error": "Seven anion vacancies' levels were 0.2 eV from measured ones on average."}, "notes": ["Those differ slightly, which adds to the error of any difference between the runs, and can by itself fail a check.", "The remaining notes are on the crystal's structure and ground state.", "The ground state's two gaps alone don't show whether spin–orbit coupling has inverted the bands."], "caution": "Some of these results are doubtful; see the notes after them.", "values": {"host_band_gap_eV": 0.41, "stable_charges": [0], "further_charges_may_be_stable": true, "transition_levels": []}, "structure": {"cell": {"a": 8.415, "c": 21.837}, "sites": [["Sn", "3a", 0, 0, 0], ["Ge", "3a", 0, 0, 0.4979], ["Ge", "9b", 0.1672, 0.8328, 0.3267], ["Ge", "9b", 0.1662, 0.8338, 0.8279], ["Te", "3a", 0, 0, 0.2611], ["Te", "3a", 0, 0, 0.7614], ["Te", "9b", 0.1619, 0.8381, 0.5923], ["Te", "9b", 0.1685, 0.8315, 0.0964]], "relaxed_in": "r²SCAN+rVV10", "starting_structure": "an ordered model of a disordered alloy, made by putting other elements into a structure from the Materials Project or the Crystallography Open Database and relaxing it with the learned potential PET-OMat"}, "ground_state": {"method": "r²SCAN+rVV10", "program": "our DFT code", "energy_above_hull_meV_per_atom": 30, "magnetic_order": "none"}, "notes_on_the_results": {"notes": ["Charges from +2 to 0 were calculated, in a supercell of 64 atoms whose images lie 12.1 Å apart. There, at one mean-value k-point, away from Γ, VASP relaxed nine defect structures with PBEsol, and then, with r²SCAN+rVV10, the best at each charge that the defect held. A relaxation stops, often at its first step in the second functional, once it is predicted to gain under 4 meV more in the first or 8 meV in the second, and that gain is counted. One that runs out of steps may have up to 50 meV left. The size correction (after Kumagai and Oba) uses a static permittivity of 34 to 93 by axis, from our DFT code's perturbation theory with r²SCAN. That functional gives this crystal a direct gap of only 0.38 eV, so the permittivity is a rough one, from a coarse k-mesh that avoids the points of high symmetry. Of three sites it is on the one that is lowest at a charge of +2, by 0.02 and 0.05 eV in PBEsol. Its other charges were started only there, and on another site its levels may differ. Of the four sites that Te has, only three were calculated.", "VASP then ran DD-RSH-CAM on three of the defect's structures and on the perfect cell, with the atoms held. Those are the states that were stable in r²SCAN or might become so, and the hybrid hasn't tested any other charge. The valence-band top is the perfect cell's highest level, moved by r²SCAN's step from its k-point to the true top, and the gap of 0.4 eV is DD-RSH-CAM's by our DFT code. These values leave out spin–orbit coupling, which narrows the ground state's gap by 0.02 eV. DD-RSH-CAM's share of exact exchange falls from 100% at short range to 3% at long range, which is the inverse of the crystal's electronic permittivity, and is half way between at 0.4 Å.", "The defect seems to be neutral at every Fermi level, with no level found in the gap. No positive state was found to be stable in the gap (though the crossing (+2/0) lies only 0.14 eV inside the valence band). No negative state was found to be stable in the gap.", "Counting from the valence-band top, the study from r²SCAN+rVV10's energies, in HSE06's gap of 0.6 eV, has no level in the gap.", "At a charge of 0, its 6 nearest Ge (at first 2.82 to 3.28 Å away) move by up to 0.4 Å outwards and 0.6 Å inwards.", "No run was made at a negative charge, since the search stops where PBEsol shows no level of the defect's own for more electrons, so such a state isn't ruled out.", "The study in r²SCAN has these doubts, which the hybrid hasn't tested. A separate search, for the crystal's doping limits, found this defect lower, with a formation energy at the valence-band top of 1.39 eV at a charge of −2 and 1.72 eV at −3, though perhaps on another site. So a stable charge or a level may be missing or wrong here.", "The remaining notes are on the crystal's structure and ground state.", "In r²SCAN+rVV10, a gap as narrow as this crystal's is often half the real one, or less."]}, "run_times": {"this_property": ["Our DFT code, r²SCAN DFPT permittivity and Born charges with their ground state, 2 runs (16 atoms): 4.3 min (25 k-points) and 8.8 min (108 k-points, 384-point k-mesh for the field's response in a reduced basis) on 16 vCPUs (AMD EPYC).", "Our DFT code, r²SCAN DFPT permittivity and Born charges with their ground state (16 atoms, 7×7×7 k-mesh, 7×7×7 k-mesh for the density and further k-points of its own for the field's response): 6.8 min on 16 vCPUs (AMD EPYC).", "Our DFT code, RPA@r²SCAN dielectric matrix at one q-point with its ground state (16 atoms, 1 k-point, 1,862 empty bands, 150 eV screening cutoff): 36 s on 16 vCPUs (AMD EPYC).", "Our DFT code, DD-RSH-CAM single point (16 atoms, 50 k-points): 3.4 min on 16 vCPUs (AMD EPYC).", "Our DFT code, DD-RSH-CAM's screened stand-in single point with band energies (16 atoms, 50 k-points, bands at 3 k-points): 6.2 min on 16 vCPUs (AMD EPYC).", "Our DFT code, r²SCAN single point, 2 runs (16 atoms): 9 s (3×3×3 k-mesh) and 27 s (108 k-points) on 4 vCPUs (Intel Xeon 6975P-C).", "Our DFT code, r²SCAN single point with band energies, 4 runs (16 atoms): from 13 s (4×4×4 k-mesh, bands at 3 k-points) to 1.9 min (4×4×4 k-mesh, bands at 50 k-points) on 4 vCPUs, summing to 3.2 min.", "Our DFT code, HSE06 single point with band energies (16 atoms, 50 k-points, bands at 3 k-points): 4.4 min on 16 vCPUs (AMD EPYC).", "Our DFT code, r²SCAN DFPT Γ-point phonons with their ground state (16 atoms, 25 k-points): 29 min on 16 vCPUs (AMD EPYC).", "pydefect, finite-size charge corrections, 10 runs: 2 s each on 4 vCPUs (AMD EPYC), summing to 20 s.", "Its runs, timed or not, include those on the perfect crystal, and the semilocal search for the defect's structures."]}}